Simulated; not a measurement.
{"series": "recombinative desorption, as the site's atoms change (reaction: I* + H* → HI(g); crystal: Si; face: (001)-2×1; cover of the other sites: H; site: the two atoms of one dimer)", "what_changes": "the site's atoms", "about": "These values are gathered from the members' own records, and the series may have further members that aren't given here. A pair of members is compared in the methods that have both. The methods disagree on it if two put it in opposite orders, each by more than any stated margin, and it's otherwise too close to tell if one is within that margin. Signs are counted likewise. A percentage is null where the mean size is within the margin. Agreement between methods doesn't show that they're right.", "quantities": [{"quantity": "the largest rise on the whole way from the reactants to the products, any desorption included, in eV", "methods_and_checks": ["Plane-wave PAW DFT on slabs in the DFT code, with no zero-point terms. A learned potential proposed the structures, r²SCAN+rVV10 converged them, and any other method is a single point on those. This sort of step missed our check against measurements. Against 6 measured barriers to the desorption of H₂ from Si, Ge and diamond, and of HCl and HBr from Ge, with zero-point terms added and the lowest of our mechanisms for each, r²SCAN+rVV10 was off by 0.33 eV on average (15% of their mean size), and too high in 4. On the same structures the error was 0.34 eV (15%) in HSE06-D3(BJ), 0.43 eV (19%) in rev-vdW-DF2, 0.49 eV (21%) in RPBE. Of 8 differences over 0.3 eV between those cases, r²SCAN+rVV10 had the right sign in 8, and was off by 0.63 eV (39%) on average. Most of the references rest on desorption peaks with an assumed prefactor, and are uncertain by about 15%. The largest misses, on diamond, are each for one mechanism. RPBE has no dispersion term, so can put a state that dispersion binds, as it does a large adsorbed molecule, far too high. The methods' agreement is therefore also counted without it. A value “on a cluster” is a hybrid's on the slab, corrected to the named method on a cluster that is cut from it, and so isn't independent of that hybrid's."], "members": [{"member": "at the two atoms of one dimer (Ge–I and Ge–H)", "note": "Its own record lists a doubt.", "r²SCAN+rVV10": 2.53, "CCSD(T) on a cluster": 2.56, "HSE06-D3(BJ)": 2.62, "rev-vdW-DF2": 2.23, "ωB97M-V on a cluster": 2.61}, {"member": "at the two atoms of one dimer (Si–I and Ge–H)", "note": "No saddle was found. Its own record lists a doubt.", "r²SCAN+rVV10": 2.81, "CCSD(T) on a cluster": 2.85, "HSE06-D3(BJ)": 2.89, "rev-vdW-DF2": 2.48, "RPBE": 2.08, "ωB97M-V": 2.91}], "agreement": {"margin": 0.03, "all methods but CCSD(T) on a cluster and ωB97M-V on a cluster and RPBE": {"on_each_member's_sign": {"agree": 2, "disagree": 0}, "on_each_pair's_order": {"agree": 1, "disagree": 0}}, "all methods": {"on_each_member's_sign": {"agree": 2, "disagree": 0}, "on_each_pair's_order": {"agree": 1, "disagree": 0}}, "HSE06-D3(BJ) against r²SCAN+rVV10": {"on_each_member's_sign": {"agree": 2, "disagree": 0}, "on_each_pair's_order": {"agree": 1, "disagree": 0}, "mean_difference": 0.085, "mean_absolute_difference_as_percent_of_the_mean_size": 3.2, "mean_absolute_difference_in_changes_between_members_as_percent_of_their_mean_size": 3.6}, "rev-vdW-DF2 against r²SCAN+rVV10": {"on_each_member's_sign": {"agree": 2, "disagree": 0}, "on_each_pair's_order": {"agree": 1, "disagree": 0}, "mean_difference": -0.315, "mean_absolute_difference_as_percent_of_the_mean_size": 11.8, "mean_absolute_difference_in_changes_between_members_as_percent_of_their_mean_size": 10.7}, "CCSD(T) on a cluster against r²SCAN+rVV10": {"on_each_member's_sign": {"agree": 2, "disagree": 0}, "on_each_pair's_order": {"agree": 1, "disagree": 0}, "mean_difference": 0.035, "mean_absolute_difference_as_percent_of_the_mean_size": 1.3, "mean_absolute_difference_in_changes_between_members_as_percent_of_their_mean_size": 3.6}}}, {"quantity": "the reaction energy, in eV", "methods_and_checks": ["Plane-wave PAW DFT on slabs in the DFT code, with no zero-point terms. A learned potential proposed the structures, r²SCAN+rVV10 converged them, and any other method is a single point on those. This sort of step missed our check against measurements. Against 6 measured barriers to the desorption of H₂ from Si, Ge and diamond, and of HCl and HBr from Ge, with zero-point terms added and the lowest of our mechanisms for each, r²SCAN+rVV10 was off by 0.33 eV on average (15% of their mean size), and too high in 4. On the same structures the error was 0.34 eV (15%) in HSE06-D3(BJ), 0.43 eV (19%) in rev-vdW-DF2, 0.49 eV (21%) in RPBE. Of 8 differences over 0.3 eV between those cases, r²SCAN+rVV10 had the right sign in 8, and was off by 0.63 eV (39%) on average. Most of the references rest on desorption peaks with an assumed prefactor, and are uncertain by about 15%. The largest misses, on diamond, are each for one mechanism. RPBE has no dispersion term, so can put a state that dispersion binds, as it does a large adsorbed molecule, far too high. The methods' agreement is therefore also counted without it. A value “on a cluster” is a hybrid's on the slab, corrected to the named method on a cluster that is cut from it, and so isn't independent of that hybrid's."], "members": [{"member": "at the two atoms of one dimer (Ge–I and Ge–H)", "note": "Its own record lists a doubt.", "r²SCAN+rVV10": 2.53, "CCSD(T) on a cluster": 2.56, "HSE06-D3(BJ)": 2.62, "rev-vdW-DF2": 2.19, "RPBE": 1.79, "ωB97M-V on a cluster": 2.61}, {"member": "at the two atoms of one dimer (Si–I and Ge–H)", "note": "Its own record lists a doubt.", "r²SCAN+rVV10": 2.81, "CCSD(T) on a cluster": 2.85, "HSE06-D3(BJ)": 2.89, "rev-vdW-DF2": 2.48, "RPBE": 2.08, "ωB97M-V": 2.91}], "agreement": {"margin": 0.03, "all methods but CCSD(T) on a cluster and RPBE and ωB97M-V on a cluster": {"on_each_member's_sign": {"agree": 2, "disagree": 0}, "on_each_pair's_order": {"agree": 1, "disagree": 0}}, "all methods": {"on_each_member's_sign": {"agree": 2, "disagree": 0}, "on_each_pair's_order": {"agree": 1, "disagree": 0}}, "HSE06-D3(BJ) against r²SCAN+rVV10": {"on_each_member's_sign": {"agree": 2, "disagree": 0}, "on_each_pair's_order": {"agree": 1, "disagree": 0}, "mean_difference": 0.085, "mean_absolute_difference_as_percent_of_the_mean_size": 3.2, "mean_absolute_difference_in_changes_between_members_as_percent_of_their_mean_size": 3.6}, "rev-vdW-DF2 against r²SCAN+rVV10": {"on_each_member's_sign": {"agree": 2, "disagree": 0}, "on_each_pair's_order": {"agree": 1, "disagree": 0}, "mean_difference": -0.335, "mean_absolute_difference_as_percent_of_the_mean_size": 12.5, "mean_absolute_difference_in_changes_between_members_as_percent_of_their_mean_size": 3.6}, "CCSD(T) on a cluster against r²SCAN+rVV10": {"on_each_member's_sign": {"agree": 2, "disagree": 0}, "on_each_pair's_order": {"agree": 1, "disagree": 0}, "mean_difference": 0.035, "mean_absolute_difference_as_percent_of_the_mean_size": 1.3, "mean_absolute_difference_in_changes_between_members_as_percent_of_their_mean_size": 3.6}, "RPBE against r²SCAN+rVV10": {"on_each_member's_sign": {"agree": 2, "disagree": 0}, "on_each_pair's_order": {"agree": 1, "disagree": 0}, "mean_difference": -0.735, "mean_absolute_difference_as_percent_of_the_mean_size": 27.5, "mean_absolute_difference_in_changes_between_members_as_percent_of_their_mean_size": 3.6}}}]}